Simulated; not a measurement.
{"formula": "C14H14O2", "space_group": "P-1", "property": "spin–orbit splittings at the band edges", "method": {"name": "r²SCAN with spin–orbit coupling", "program": "dft", "known_error": "In our tests on 11 semiconductors with no atom heavier than tellurium, r²SCAN's split-off energies were typically 5% under the measured ones (in Carrier and Wei, arXiv:cond-mat/0403409), while its gaps are usually too narrow, and its spin splittings have had only one test against measurement (Sakano et al., arXiv:1205.3005)."}, "notes": ["The bands, and so the gap, were made self-consistent with spin–orbit coupling, with no atom moved.", "The crystal has an inversion, which with time reversal keeps every level twofold, so no band's spins are split.", "Coordinates of k are in the reciprocal axes of the conventional cell.", "The remaining notes are on the crystal's structure and ground state.", "In a crystal of molecules, the gap in r²SCAN+rVV10 was typically 35 to 45% narrower than by G₀W₀ in our tests."], "values": {"r²SCAN_gap_without_the_coupling_eV": 3.99, "r²SCAN_gap_with_the_coupling_eV": 3.99, "valence_top_at": "zone-boundary point k = (0.5, 0, 0)", "conduction_bottom_at": "zone-boundary point k = (0.5, 0, 0)", "valence_spin_splitting_meV": 0, "valence_spin_splitting_coefficient_α_eV_Å": 0, "conduction_spin_splitting_meV": 0, "conduction_spin_splitting_coefficient_α_eV_Å": 0}, "structure": {"cell": {"a": 5.172, "b": 9.764, "c": 10.857, "alpha": 88.9, "beta": 107.29, "gamma": 102.98}, "sites": [["C", "2i", 0.0372, 0.3302, 0.196], ["C", "2i", 0.0627, 0.3185, 0.9806], ["C", "2i", 0.0914, 0.3477, 0.7649], ["C", "2i", 0.1407, 0.9819, 0.3298], ["C", "2i", 0.1703, 0.8859, 0.4398], ["C", "2i", 0.1923, 0.7779, 0.0596], ["C", "2i", 0.2027, 0.9596, 0.222], ["C", "2i", 0.1812, 0.3729, 0.1071], ["C", "2i", 0.2212, 0.7641, 0.8421], ["C", "2i", 0.2176, 0.714, 0.2836], ["C", "2i", 0.3035, 0.8315, 0.1981], ["C", "2i", 0.3345, 0.8169, 0.9693], ["C", "2i", 0.2997, 0.6592, 0.5232], ["C", "2i", 0.3171, 0.7707, 0.4246], ["H", "2i", 0.0361, 0.1627, 0.5513], ["H", "2i", 0.0644, 0.075, 0.3391], ["H", "2i", 0.0856, 0.6169, 0.5224], ["H", "2i", 0.1264, 0.3719, 0.2953], ["H", "2i", 0.1781, 0.0349, 0.1466], ["H", "2i", 0.2843, 0.9468, 0.5312], ["H", "2i", 0.3356, 0.7958, 0.7734], ["H", "2i", 0.3186, 0.6288, 0.2747], ["H", "2i", 0.3809, 0.4476, 0.1339], ["H", "2i", 0.3832, 0.5714, 0.504], ["H", "2i", 0.4215, 0.7033, 0.6202], ["H", "2i", 0.4621, 0.1794, 0.5585], ["H", "2i", 0.5388, 0.8878, 1.0008], ["H", "2i", 0.5317, 0.8587, 0.2242], ["O", "2i", 0.214, 0.3629, 0.8952], ["O", "2i", 0.2397, 0.3881, 0.6979]], "relaxed_in": "r²SCAN+rVV10", "starting_structure": "a measured one from the Crystallography Open Database"}, "ground_state": {"method": "r²SCAN+rVV10", "program": "dft", "energy_above_hull_meV_per_atom": 165, "magnetic_order": "none"}, "notes_on_the_results": {"notes": ["Without the coupling, neither edge is a threefold level that lies clear of the other bands, so no split-off energy is given.", "The remaining notes are on the crystal's structure and ground state.", "Its volume ends 7% smaller than in the measured structure from which it began. The calculation leaves out thermal and zero-point expansion."]}, "run_times": {"this_property": ["r²SCAN single point, 2 runs (60 atoms): 10 s (20 k-points) and 33 s (84 k-points) on 16 vCPUs (Intel Xeon).", "r²SCAN single point with band energies, 3 runs (60 atoms, 20 k-points): from 17 s (bands at 15 k-points) to 46 s (bands at 113 k-points) on 16 vCPUs (Intel Xeon), summing to 85 s.", "r²SCAN+SOC single point with band energies (60 atoms, 20 k-points, with a search for the band edges over many further k-points): 27 s on 16 vCPUs (Intel Xeon).", "Together these used 41 vCPU-minutes."]}}